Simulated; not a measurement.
{"material": "amorphous SiO₂/largely crystalline HfO₂ with an oxide layer of 50% Mg and 50% Rb", "family": "dipole layers between amorphous silica and largely crystalline hafnia", "design": {"dopant": "Rb", "codopant": "Mg", "share": 50}, "added_cations_1e14_per_cm2": {"Mg": 3.63, "Rb": 3.63}, "method": "Learned potentials made this structure. NEP89 quenched the two films, and PET-MAD relaxed them, and then, with every mass set to 25 u, melted the middle of the stack at 5000 K, held it at 3200 K for 4.5 ps, cooled it to 1400 K in 9 ps and then to 100 K, and relaxed it. r²SCAN at 500 eV (PAW, Γ point, dipole correction) then relaxed it for up to 12 steps, towards 0.12 eV/Å. Atoms tagged 0 stayed where the potentials put them, and those tagged 2 moved as one body. The undoped stacks' and crystalline oxides' values were calculated beforehand in the DFT code, with the same PAW files. A threshold shift is the vacuum step of a blank, which is the same stack with a layer of HfO₂, less this stack's.", "check_against_measurements": "This method missed its check: for six elements, differences between mean shifts were 0.32 V off, where 0.25 was allowed and predicting no change gives 0.44. That supports a large change's direction, and not its size. The other quantities are unchecked. No measured shift was compared for Rb.", "limits": "There is no silicon channel, gate metal or fixed charge, and the layer was put at the interface by hand. The potentials have no explicit long-range electrostatics. PET-MAD's energies favour large dipoles more than r²SCAN's do, so it probably exaggerates differences between layers. The slab's free faces can set its gap. The melt's height is fixed by an assumed volume for each oxide, which the added thickness mostly repeats.", "note": "This is one small glass. Its step scatters from glass to glass by 0.6 to 1.2 V, depending on the layer, so only the mean of many is a prediction. A state's shares are as the DFT code divides it among the atoms, and another division would give other shares.", "zero_of_the_shifts": "The blank only adds HfO₂ to HfO₂, which should shift nothing, yet its vacuum step lies 0.26 ± 0.05 V from that of the stack with no layer, for an unknown cause. So the zero of these shifts is unsure by about that much, and those from the blank were mostly more negative than the measured ones.", "threshold_shift_of_all_cells_V": {"mean": -1.329, "standard_error": 0.092, "cells": 126, "mean_from_the_stack_with_no_layer": -1.071}, "r2SCAN": {"vacuum_step_hafnia_less_silica_eV": 0.525, "slab_gap_eV": 3.35, "highest_filled_state_shares": {"Si": 0.0, "O": 0.95, "Hf": 0.04, "Rb": 0.01, "Mg": 0.01}, "lowest_empty_state_shares": {"Si": 0.2, "O": 0.64, "Hf": 0.01, "Rb": 0.12, "Mg": 0.04}, "threshold_shift_V": -2.303, "largest_force_left_eV_per_angstrom": 0.237, "dopants": {"Mg": {"effective_coordination_number": 3.86, "oxygen_bond_angstrom": 1.978, "share_of_its_oxygens_on_Si": 0.67, "share_of_its_oxygens_on_Hf": 0.33}, "Rb": {"effective_coordination_number": 4.68, "oxygen_bond_angstrom": 2.88, "share_of_its_oxygens_on_Si": 0.61, "share_of_its_oxygens_on_Hf": 0.44}}, "Si_O_Si_bridges": 43, "oxygens_on_one_Si": 10, "O_O_bonds": 0}, "structure_from_the_learned_potentials": {"cell_angstrom": [10.5, 10.5, 29.0], "elements": "Si O O Si O O O O O O O O O O Si O O O O Si O Si O Si O O O Si O O Si O Si Si O O O O O Si O O Si Si Si Si Si O O O O O O Si Si O O O Si Si Si Si O O O O O O Si Si O O O O O Hf O O Hf Hf O O O Hf Hf O Hf O Hf O O Hf O O O O O O O O O O Hf Hf O Hf O Hf Hf Hf O O Hf O O O O O O O O Hf O O O O O O Hf O O Hf O Hf Hf O Hf O Hf Hf Hf O O O Rb O Rb Mg Rb O O Rb Mg Mg Mg O O O", "tags": "01100000110010110111111101010010011001101110101111100110110000110000011012222112121222122211122222122121112111112111221112112121122211112221212211111111111111", "positions_angstrom": [[5.218, 5.362, 8.129], [10.109, 9.832, 12.065], [8.644, 3.472, 9.529], [4.324, 3.213, 6.24], [1.137, 1.319, 6.056], [6.629, 0.207, 6.258], [0.399, 10.289, 8.21], [4.559, 6.758, 7.57], [0.56, 4.626, 9.643], [3.973, 2.121, 11.9], [2.836, 3.386, 5.598], [2.194, 7.564, 6.786], [0.776, 8.346, 10.214], [7.838, 1.337, 8.376], [1.595, 3.438, 9.43], [8.899, 5.923, 10.224], [4.456, 1.588, 6.369], [8.967, 9.36, 9.734], [4.98, 9.682, 10.884], [9.795, 6.999, 15.975], [5.36, 5.452, 9.802], [4.187, 10.05, 9.507], [1.752, 8.251, 12.62], [5.591, 2.398, 11.689], [0.028, 6.51, 5.638], [10.493, 8.501, 16.056], [10.154, 7.907, 7.791], [8.568, 6.105, 11.829], [5.563, 3.87, 5.364], [4.366, 4.037, 7.663], [2.919, 2.06, 10.686], [4.326, 9.26, 6.417], [7.028, 4.199, 6.066], [9.479, 4.826, 9.236], [9.694, 7.283, 12.178], [3.38, 8.829, 8.782], [7.637, 2.713, 6.274], [5.316, 9.047, 13.35], [6.097, 1.106, 12.582], [1.472, 2.885, 6.335], [3.542, 7.176, 14.668], [7.481, 9.541, 11.906], [5.948, 9.966, 12.206], [0.607, 7.782, 6.468], [0.386, 8.374, 11.826], [0.201, 0.11, 6.589], [8.79, 10.13, 11.152], [5.846, 3.952, 12.086], [8.454, 6.78, 15.092], [9.002, 4.414, 18.105], [6.926, 6.441, 11.743], [1.792, 2.91, 7.926], [9.182, 0.542, 6.277], [5.632, 5.488, 11.448], [7.856, 2.095, 9.766], [9.522, 5.233, 7.687], [6.292, 2.267, 10.236], [3.118, 0.684, 9.894], [10.381, 8.952, 9.023], [7.81, 1.194, 6.774], [5.103, 0.162, 6.81], [3.623, 8.076, 7.357], [1.283, 2.274, 10.619], [8.599, 1.22, 10.913], [5.194, 0.178, 8.418], [0.514, 9.245, 5.753], [6.644, 5.122, 7.361], [0.252, 3.848, 5.861], [9.777, 5.136, 6.1], [4.376, 5.837, 14.272], [3.144, 3.542, 9.969], [8.309, 4.967, 5.378], [7.299, 1.933, 19.34], [5.467, 8.522, 21.811], [5.468, 5.803, 21.627], [1.97, 7.058, 23.209], [1.969, 5.804, 21.627], [2.017, 2.167, 17.937], [8.996, 5.938, 19.429], [5.465, 1.802, 23.2], [7.138, 9.97, 19.919], [3.715, 0.509, 23.565], [3.64, 9.895, 20.007], [7.216, 9.64, 22.097], [0.217, 4.395, 22.114], [1.964, 3.277, 21.818], [3.696, 8.591, 18.452], [7.214, 2.949, 23.634], [8.964, 1.802, 23.203], [8.967, 3.28, 21.822], [0.258, 1.941, 19.875], [3.699, 3.359, 18.425], [3.722, 1.923, 19.839], [7.216, 8.204, 23.631], [1.96, 0.554, 21.614], [8.971, 5.808, 21.633], [8.964, 0.555, 21.614], [1.969, 8.524, 21.81], [0.265, 7.177, 19.663], [0.215, 2.949, 23.636], [5.465, 0.551, 21.613], [5.954, 5.921, 14.55], [3.717, 4.392, 22.107], [1.967, 0.748, 19.5], [0.303, 4.642, 19.942], [5.551, 6.07, 19.482], [3.718, 8.206, 23.629], [1.978, 6.023, 19.492], [7.104, 3.485, 17.922], [0.247, 3.247, 18.364], [5.317, 7.455, 17.928], [3.676, 4.641, 19.985], [5.468, 7.056, 23.21], [3.698, 7.162, 19.864], [1.998, 9.842, 17.961], [9.43, 1.86, 17.739], [7.214, 0.507, 23.57], [3.72, 5.761, 23.582], [5.273, 9.98, 18.045], [9.372, 6.986, 17.605], [2.055, 4.683, 17.881], [3.718, 9.64, 22.093], [7.192, 4.703, 19.927], [5.385, 4.695, 18.011], [7.218, 5.761, 23.587], [7.346, 7.17, 19.386], [8.968, 8.527, 21.819], [0.274, 9.91, 19.907], [9.006, 0.73, 19.421], [5.467, 3.276, 21.815], [0.225, 5.761, 23.59], [1.964, 1.802, 23.201], [5.292, 2.21, 17.828], [5.516, 0.868, 19.478], [6.986, 8.78, 18.05], [2.15, 7.314, 17.766], [0.219, 9.642, 22.095], [0.212, 0.507, 23.57], [8.97, 7.059, 23.215], [0.248, 8.604, 18.18], [7.217, 4.394, 22.112], [0.413, 5.894, 15.606], [3.715, 2.95, 23.631], [0.222, 8.205, 23.629], [2.144, 9.667, 15.115], [8.954, 9.656, 18.123], [1.029, 4.914, 13.095], [2.258, 5.918, 16.194], [5.031, 2.272, 15.1], [4.388, 6.057, 12.428], [7.326, 3.529, 15.978], [8.803, 0.447, 15.441], [3.656, 7.971, 12.854], [6.71, 7.745, 14.815], [7.747, 4.958, 14.671], [3.49, 4.653, 14.884], [7.054, 9.021, 16.142], [8.706, 4.912, 12.864]]}, "structure_after_r2SCAN": {"cell_angstrom": [10.5, 10.5, 29.0], "elements": "Si O O Si O O O O O O O O O O Si O O O O Si O Si O Si O O O Si O O Si O Si Si O O O O O Si O O Si Si Si Si Si O O O O O O Si Si O O O Si Si Si Si O O O O O O Si Si O O O O O Hf O O Hf Hf O O O Hf Hf O Hf O Hf O O Hf O O O O O O O O O O Hf Hf O Hf O Hf Hf Hf O O Hf O O O O O O O O Hf O O O O O O Hf O O Hf O Hf Hf O Hf O Hf Hf Hf O O O Rb O Rb Mg Rb O O Rb Mg Mg Mg O O O", "tags": "01100000110010110111111101010010011001101110101111100110110000110000011012222112121222122211122222122121112111112111221112112121122211112221212211111111111111", "positions_angstrom": [[5.218, 5.362, 8.129], [10.154, 9.927, 12.012], [8.65, 3.502, 9.535], [4.324, 3.213, 6.24], [1.137, 1.319, 6.056], [6.629, 0.207, 6.258], [0.399, 10.289, 8.21], [4.559, 6.758, 7.57], [0.578, 4.629, 9.637], [4.003, 2.178, 11.891], [2.836, 3.386, 5.598], [2.194, 7.564, 6.786], [0.84, 8.413, 10.182], [7.838, 1.337, 8.376], [1.605, 3.437, 9.433], [8.957, 6.025, 10.13], [4.456, 1.588, 6.369], [8.968, 9.352, 9.73], [5.036, 9.675, 10.834], [9.778, 7.578, 15.505], [5.41, 5.458, 9.758], [4.195, 10.045, 9.505], [1.83, 8.42, 12.577], [5.624, 2.453, 11.667], [0.028, 6.51, 5.638], [10.538, 9.056, 15.481], [10.154, 7.907, 7.791], [8.657, 6.214, 11.739], [5.563, 3.87, 5.364], [4.366, 4.037, 7.663], [2.968, 2.092, 10.67], [4.326, 9.26, 6.417], [7.028, 4.199, 6.066], [9.497, 4.845, 9.235], [9.776, 7.385, 12.074], [3.38, 8.829, 8.782], [7.637, 2.713, 6.274], [5.266, 9.107, 13.301], [6.128, 1.127, 12.497], [1.472, 2.885, 6.335], [3.481, 6.943, 14.52], [7.498, 9.556, 11.896], [5.962, 9.992, 12.166], [0.607, 7.782, 6.468], [0.456, 8.478, 11.794], [0.201, 0.11, 6.589], [8.799, 10.15, 11.136], [5.951, 3.996, 12.023], [8.426, 7.238, 14.683], [9.058, 5.11, 17.581], [7.008, 6.486, 11.646], [1.792, 2.91, 7.926], [9.182, 0.542, 6.277], [5.714, 5.527, 11.389], [7.849, 2.124, 9.751], [9.522, 5.233, 7.687], [6.283, 2.298, 10.188], [3.147, 0.693, 9.917], [10.381, 8.952, 9.023], [7.81, 1.194, 6.774], [5.103, 0.162, 6.81], [3.623, 8.076, 7.357], [1.326, 2.285, 10.632], [8.6, 1.24, 10.881], [5.194, 0.178, 8.418], [0.514, 9.245, 5.753], [6.644, 5.122, 7.361], [0.252, 3.848, 5.861], [9.777, 5.136, 6.1], [4.516, 5.723, 14.156], [3.164, 3.561, 9.932], [8.309, 4.967, 5.378], [7.399, 2.621, 18.867], [5.543, 9.252, 21.276], [5.544, 6.533, 21.091], [2.046, 7.788, 22.673], [2.045, 6.534, 21.091], [2.074, 2.886, 17.383], [9.046, 6.631, 18.922], [5.541, 2.532, 22.665], [7.209, 10.671, 19.378], [3.791, 1.239, 23.029], [3.73, 10.633, 19.453], [7.292, 10.37, 21.562], [0.293, 5.125, 21.579], [2.04, 4.007, 21.283], [3.765, 9.317, 17.921], [7.29, 3.68, 23.099], [9.04, 2.532, 22.667], [9.043, 4.011, 21.286], [0.342, 2.671, 19.37], [3.766, 4.08, 17.856], [3.759, 2.659, 19.291], [7.292, 8.934, 23.095], [2.036, 1.284, 21.078], [9.047, 6.538, 21.098], [9.04, 1.285, 21.078], [2.045, 9.254, 21.275], [0.31, 7.903, 19.151], [0.291, 3.679, 23.1], [5.541, 1.281, 21.077], [6.022, 6.186, 14.394], [3.793, 5.122, 21.572], [2.039, 1.482, 18.953], [0.361, 5.371, 19.417], [5.598, 6.769, 18.938], [3.794, 8.936, 23.094], [2.034, 6.748, 19.009], [7.166, 4.131, 17.486], [0.316, 3.958, 17.851], [5.371, 8.162, 17.364], [3.756, 5.369, 19.425], [5.544, 7.786, 22.674], [3.769, 7.898, 19.325], [2.068, 10.572, 17.386], [9.57, 2.521, 17.222], [7.29, 1.238, 23.034], [3.796, 6.491, 23.046], [5.35, 10.704, 17.492], [9.385, 7.696, 17.127], [2.095, 5.41, 17.392], [3.794, 10.371, 21.558], [7.253, 5.418, 19.406], [5.474, 5.405, 17.46], [7.294, 6.491, 23.052], [7.388, 7.873, 18.863], [9.044, 9.257, 21.284], [0.359, 10.621, 19.35], [9.106, 1.431, 18.896], [5.543, 4.006, 21.28], [0.301, 6.492, 23.055], [2.04, 2.532, 22.666], [5.383, 2.917, 17.418], [5.568, 1.568, 18.981], [7.074, 9.476, 17.559], [2.164, 8.061, 17.302], [0.295, 10.372, 21.56], [0.288, 1.238, 23.035], [9.046, 7.789, 22.68], [0.308, 9.299, 17.662], [7.293, 5.125, 21.577], [0.353, 6.404, 15.208], [3.791, 3.68, 23.095], [0.298, 8.935, 23.094], [1.904, 10.632, 14.513], [9.027, 10.363, 17.574], [1.198, 4.967, 13.055], [2.109, 6.696, 15.874], [5.296, 1.917, 15.072], [4.452, 6.082, 12.287], [7.44, 3.83, 15.591], [8.849, 1.103, 14.974], [3.673, 7.932, 12.849], [6.634, 8.079, 14.651], [7.841, 5.315, 14.435], [3.915, 4.324, 14.55], [7.122, 9.638, 15.631], [8.864, 5.0, 12.728]]}, "run_times": ["melt and quench of 2 cells with the learned potential PET-MAD, 64 runs (158 atoms): 4,064 to 5,571 s each on 4 vCPUs (AMD EPYC).", "r²SCAN relaxation, 126 runs (158 atoms): 115 to 1,168 s each on 16 vCPUs (AMD EPYC, Intel Xeon).", "HSE06 single point, 4 runs (158 atoms): 514 to 966 s each on 16 vCPUs (AMD EPYC, Intel Xeon)."]}